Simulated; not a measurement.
{"formula": "MgGe2O5", "space_group": "C2/c", "property": "band gap under pressure", "method": {"name": "r²SCAN, from cells of slightly less and more volume with the shape and atoms relaxed, at 0 K", "program": "dft", "known_error": "In our tests of r²SCAN on nine mostly stiff crystals without moments, the gap's dE/d ln V was on average 1.0 eV from the measured one and its dE/dP 7 meV per GPa, though a soft crystal's error per GPa can be many times that."}, "notes": ["The remaining notes are on the crystal's structure and ground state.", "The gap in r²SCAN is typically 20 to 30% too narrow, by our tests."], "caution": "Some of these results are doubtful; see the notes after them.", "structure": {"cell": {"a": 6.306, "b": 8.529, "c": 6.874, "beta": 113.87}, "sites": [["Mg", "4e", 0, 0.3217, 0.25], ["Ge", "4a", 0, 0, 0], ["Ge", "4e", 0, 0.6817, 0.25], ["O", "4e", 0, 0.0837, 0.25], ["O", "8f", 0.1262, 0.2007, 0.6181], ["O", "8f", 0.1867, 0.4492, 0.9331]], "relaxed_in": "r²SCAN", "starting_structure": "a guess, made by putting other elements into another crystal's structure, and relaxing or resizing it with learned potentials"}, "values": {"gap_slope_with_pressure_meV_per_GPa": 62.4, "gap_slope_with_log_volume_eV": -7.68, "least_direct_gap_slope_with_log_volume_eV": -7.68, "hydrostatic_bulk_modulus_GPa": 123}, "ground_state": {"method": "r²SCAN", "program": "dft", "energy_above_hull_meV_per_atom": 90, "band_gap_eV": 3.29, "magnetic_order": "none"}, "notes_on_the_results": {"notes": ["With 2% less and more volume (steps of 0.02 in ln V), and the shape and atoms relaxed, the pressure changes by +2.80 and −2.12 GPa, which is a bulk modulus of 123 GPa. Each 1% of volume changes a by 0.70%, b by 0.11% and c by 0.36%, and the angles too.", "The r²SCAN gap changes by +159 meV when squeezed and by −149 meV when stretched, so dE/d ln V is −7.68 eV and dE/dP is 62.4 meV per GPa.", "The gap stays direct, so the least direct gap has nearly the same slope.", "A small strain leads to a lower energy, so the structure may be unstable, and these results are for it with its symmetry kept.", "The remaining notes are on the crystal's structure and ground state.", "Another structure of this formula, one built by analogy in space group P-1, lies 56 meV per atom below the crystal."]}, "run_times": {"this_property": ["r²SCAN relaxation in a fixed cell, 9 runs (16 atoms, 245 k-points): from 11 s (2 steps) to 61 s (5 steps) on 16 vCPUs, summing to 3.2 min.", "r²SCAN single point with band energies, 3 runs (16 atoms, 63 k-points, bands at 55 k-points): 16 to 17 s each on 4 vCPUs (AMD EPYC), summing to 49 s.", "Together these used 55 vCPU-minutes."]}}